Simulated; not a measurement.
{"film": "borosilicate glass with four B to 15 Si", "gas": "N₂", "method": "Plane-wave PAW DFT in VASP 6.6.1, at Γ, in fixed periodic cells with one neutral molecule or atom of the gas. The learned potential PET-MAD-S 1.6, with D3, proposed the sites and paths, and chose the optimiser's steps. Any structure here was then relaxed on r²SCAN+rVV10's own forces, with a cutoff of 400 eV and VASP's standard PAW datasets for most non-metals. Those settings also gave the vibrations, and leave multiple bonds such as N₂'s about 1% too long. Energies are single points at those structures, with more accurate datasets and a cutoff of 600 eV, in r²SCAN+rVV10, rev-vdW-DF2, PBE0-D3(BJ) and r²SCAN. The last lacks long-range dispersion, and any of them may prefer another site or path than the first's. Spin is assumed to be absent. Energies have no zero-point or thermal term, unless they say so.", "cells": "The film is modelled by 5 periodic cells, with no surface, which were chosen from 12 for a low energy and a wide gap. Each was built from chosen groups, with no dangling bond, by Wooten, Winer and Weaire's bond switching on our own rough springs, at a chosen 2.12 g/cm³, so its chemistry is assumed, and a deposited film has more defects. The learned potential PET-MAD-S 1.6 then relaxed each, with or without a brief anneal, and kept whichever of 40 or more local disturbances lowered it, and r²SCAN+rVV10 relaxed it to zero stress. This case tried 5 of them, with their atoms relaxed again in VASP.", "check_against_measurements": "This case has no verdict of its own. r²SCAN+rVV10's medians, with zero-point energy, were compared with measurements by marks that were set beforehand. Plain, melt-quenched amorphous SiO₂ passes, against silica glass. For He, Ne, H₂, O₂, Ar and N₂ the barriers to diffusion are off by 0.11 eV (14%) on average, and the permeabilities, at 200 to 1,000 °C, by a factor of 5. With Kr too, the permeabilities' activation energies are off by 0.16 eV (19%). Ar's barriers are too high, and O₂'s and N₂'s too low. SiO₂ of ordinary density that was built by bond switching is too open: its permeabilities are about 30 times too high, and their activation energies just miss their mark of 25%. A looser set of four barriers to diffusion, whose real films may differ from these cells, is off by 44%, and misses its mark of 35%. He's in amorphous ZrSiO₄ is within 1%, and water's is too low by under 10% in SiO₂ and by about a quarter in porous SiCOH, but H₂'s in hydrogenated carbon is six times too high. Against membranes that probably have pores or defects, with no mark, the activation energies of He and H₂ in SiC:H are six to eight times too high, and in the most methylated SiCOH, He's is about 20% too high and CO₂'s a third of the measured one. So a deposited film may pass a gas far more easily than these cells do.", "known_errors": "These are of the barrier to permeation in r²SCAN+rVV10, with percentages of the values' mean size. A case's cells scatter by 0.42 eV (37%) on average, as a standard deviation, so a median of five is itself rough. In cells of 22 films, nearly all of light elements, eight k-points or single points in a second code (our DFT code) each moved it by under 0.01 eV (under 1%) on average. Relaxing at the final settings moved it by 0.02 eV (1%), mostly through one cell that fell by a fifth. In the learned potential, eight copies of the cell with one molecule lowered it by 0.04 eV (3%) on average, and by up to 0.12 eV, in the 20 that converged. A harder search from another seed gave the same value, to 0.03 eV, in 24 of 28 cells, a lower one in two, a higher one in one, and no path in one. ", "film_alone": {"atoms_in_a_cell": {"Si": 30, "B": 8, "O": 72}, "density_g_per_cm3": 2.19, "median_gap_at_Γ_eV": {"r²SCAN+rVV10": 6.21, "rev-vdW-DF2": 5.44, "PBE0-D3(BJ)": 8.28, "r²SCAN": 6.35}}, "definitions": "A cell's path is the lowest that was found on which the gas can go on without end, in any one direction, through the periodic film. A window is a narrow place between two voids, and a top is a maximum of the energy along a path. The barrier to permeation is the highest top's energy minus the free gas's, and is negative where the whole path lies below that. The barrier to diffusion is that top's energy minus the cell's lowest site's, for a gas that has come to equilibrium among the sites. The gas has to stay whole, with no new covalent bond, though it may bind to a metal's ion, and H₂O, NH₃, HF and H₂ to any cation. Nothing here includes pinholes, cracks, grain boundaries, pores wider than a cell or transport after a reaction, any of which can carry far more in a real film. The potential searched the windows, dropping any hop in which the gas reacts, and it alone shows that a path joins up. DFT converged those of its tops that could be the highest, and their rivals, and then relaxed to both sides of the highest. A ring is a loop of the film's bonds at that top. The gas is followed in straight lines from the top to the minima on both sides, and may cross the smallest ring well before or after the top, which counts only if that ring is still whole. A larger ring is also named if one was found around the gas at the top. A top's lowest vibration is taken for the one along the path, and is left out. The gas's vibrations are harmonic, with the film held. One whose force constant is negative or under 0.05 eV/Å² is listed as soft, and is raised to that wherever it's used. The film's strain energy is that of its atoms as they stand, with the gas taken away, minus the relaxed film's. Two of the film's atoms count as bonded up to 0.33 Å beyond their covalent radii's sum, but not a metal to a metal, Si or Ge, nor two cations that only share an edge. A bond is listed as broken or made only if their distance also changes by more than 0.5 Å.", "cells_with_a_value": 5, "median_barrier_to_permeation_eV": {"r²SCAN+rVV10": 0.7, "rev-vdW-DF2": 0.87, "PBE0-D3(BJ)": 0.83, "r²SCAN": 0.96}, "methods_with_dispersion_agree_on_that": {"on_the_sign": true, "spread_eV": 0.17, "as_a_percent_of_r²SCAN+rVV10's": 24}, "median_barrier_to_diffusion_eV": {"r²SCAN+rVV10": 1.0, "rev-vdW-DF2": 1.18, "PBE0-D3(BJ)": 1.13, "r²SCAN": 1.07}, "r²SCAN+rVV10's_medians_with_the_gas's_zero-point_energy_eV": {"permeation": 0.74, "diffusion": 1.02}, "rough_permeability": {"about": "By transition-state theory at each cell's highest top alone: (kT/h) × (q_top/q_gas) × exp(−E/kT) × L²/(3V) ÷ RT. E is the barrier to permeation with no zero-point energy, L the path's repeat and V the cell's volume. q_top is the partition function of the gas's vibrations there, less the lowest, and q_gas the free ideal gas's in a unit volume, both from the bottoms of their wells. Every method takes r²SCAN+rVV10's vibrations. For a dilute gas, the flux through a film is this times the difference in pressure, divided by the thickness. It leaves out other paths and tops, tunnelling, the film's own motion and any change in the film on heating. It's therefore uncertain by a power of ten at best, and by many where the barrier is high, the film is cold or the cells differ. At 25 °C the median cell's lowest site would be half full at about 1e5 Pa, above which the gas isn't dilute and this may not hold.", "median_log10_of_mol_per_m_s_Pa": {"25 °C": {"r²SCAN+rVV10": -27.3, "rev-vdW-DF2": -30.1, "PBE0-D3(BJ)": -29.4, "r²SCAN": -31.7}, "200 °C": {"r²SCAN+rVV10": -22.6, "rev-vdW-DF2": -24.3, "PBE0-D3(BJ)": -23.9, "r²SCAN": -25.4}, "400 °C": {"r²SCAN+rVV10": -20.1, "rev-vdW-DF2": -21.3, "PBE0-D3(BJ)": -21.1, "r²SCAN": -22.1}, "900 °C": {"r²SCAN+rVV10": -17.5, "rev-vdW-DF2": -18.1, "PBE0-D3(BJ)": -18.1, "r²SCAN": -18.6}}, "r²SCAN+rVV10's_in_each_cell": {"25 °C": [-20.6, -27.3, -33.8, -26.4, -33.8], "200 °C": [-18.3, -22.6, -27.0, -22.0, -26.9], "400 °C": [-17.0, -20.1, -23.4, -19.6, -23.3], "900 °C": [-15.6, -17.5, -19.7, -17.2, -19.5]}}, "by_cell": {"cell 1": {"search": "The potential tried 71 windows and relaxed 16 hops among 30 sites, in 17,617 force calls. The path repeats after 16.8 Å. DFT was run at 1 of its 3 tops, and at 0 of rival paths.", "highest_top": {"energy_above_the_free_gas_eV": {"r²SCAN+rVV10": 0.32, "rev-vdW-DF2": 0.47, "PBE0-D3(BJ)": 0.4, "r²SCAN": 0.57}, "r²SCAN+rVV10": {"it_is": "a converged saddle", "zero-point_energy_above_the_free_gas's_eV": 0.04, "gas's_wavenumbers_per_cm": [90, 110, 200, 240, 2490], "gas's_bonds_Å": [1.112], "nearest_contacts_Å": "N···B 2.66, N···O 2.71, N···O 2.76, N···O 2.77, N···O 2.81, N···O 3.06", "gas's_Bader_charge": -0.01, "from_its_centre_to_the_untouched_film's_nearest_atom_Å": 2.42, "film's_largest_move_Å": "O 0.40", "film's_strain_energy_eV": 0.21, "film's_bonds_changed": "none", "gas's_atoms_from_its_centre_Å": "N -0.49 0.21 0.16; N 0.49 -0.21 -0.16", "film's_atoms_within_4_Å_of_that_centre": "O -0.69 0.72 -2.54; B 0.61 -1.81 1.95; O -0.75 -1.76 2.00; O 0.51 2.53 -1.07; O 1.39 -0.79 2.40; Si -0.65 2.27 -2.13; O 0.37 -1.75 -2.80; O 0.76 1.85 2.74; O 1.19 -2.92 1.41; B 1.66 3.01 -0.56; Si -0.70 -0.65 -3.37; O 2.79 2.23 -0.53; Si 1.47 0.52 3.33; O -2.05 2.75 -1.49; Si -1.74 -3.01 1.63; O -3.45 -1.44 -0.95; O -1.28 -3.76 0.28"}}, "barrier_to_diffusion_eV": {"r²SCAN+rVV10": 0.64, "rev-vdW-DF2": 0.79, "PBE0-D3(BJ)": 0.72, "r²SCAN": 0.68}, "the_step_across_that_top_in_r²SCAN+rVV10": {"gas's_move_Å": 7.4, "film's_largest_move_Å": 0.2, "smallest_ring_found_that_the_gas_passes_through": "Si₇BO₈", "larger_ring_found_around_the_gas_at_the_top": "Si₇B₃O₁₀", "top_above_the_minima_on_its_two_sides,_at_the_relaxations'_settings_eV": [0.65, 0.58]}}, "cell 2": {"search": "The potential tried 72 windows and relaxed 23 hops among 19 sites, in 23,670 force calls. The path repeats after 12.0 Å. DFT was run at 2 of its 7 tops, and at 3 of rival paths.", "highest_top": {"energy_above_the_free_gas_eV": {"r²SCAN+rVV10": 0.7, "rev-vdW-DF2": 0.76, "PBE0-D3(BJ)": 0.83, "r²SCAN": 0.96}, "r²SCAN+rVV10": {"it_is": "a converged saddle", "zero-point_energy_above_the_free_gas's_eV": 0.04, "gas's_wavenumbers_per_cm": [70, 110, 210, 270, 2490], "gas's_bonds_Å": [1.112], "nearest_contacts_Å": "N···O 2.64, N···O 2.73, N···O 2.75, N···B 2.75, N···O 2.95, N···Si 2.97", "gas's_Bader_charge": -0.01, "from_its_centre_to_the_untouched_film's_nearest_atom_Å": 1.99, "film's_largest_move_Å": "O 0.69", "film's_strain_energy_eV": 0.46, "film's_bonds_changed": "none", "gas's_atoms_from_its_centre_Å": "N 0.08 0.15 0.53; N -0.08 -0.15 -0.53", "film's_atoms_within_4_Å_of_that_centre": "O 2.35 -1.08 -0.03; O -1.51 2.20 -0.51; O -2.74 -0.10 0.07; B 1.69 -2.24 -0.27; Si -2.58 1.47 0.43; O 0.93 -2.82 0.69; O 0.91 2.72 -1.43; O -2.08 1.57 1.96; Si 3.19 -0.17 -1.07; O -1.27 -2.47 2.00; Si -0.66 3.05 -1.58; O 3.12 1.41 -0.77; Si 0.31 -2.81 2.16; O 1.75 -2.82 -1.51; O 1.01 -1.74 3.12; O 2.68 -0.39 -2.57; Si 2.37 2.84 -0.75; O 2.19 3.18 0.83; Si -3.70 -1.31 0.61"}}, "barrier_to_diffusion_eV": {"r²SCAN+rVV10": 1.0, "rev-vdW-DF2": 1.04, "PBE0-D3(BJ)": 1.13, "r²SCAN": 1.07}, "the_step_across_that_top_in_r²SCAN+rVV10": {"gas's_move_Å": 5.7, "film's_largest_move_Å": 0.2, "smallest_ring_found_that_the_gas_passes_through": "Si₆B₂O₈", "top_above_the_minima_on_its_two_sides,_at_the_relaxations'_settings_eV": [0.75, 0.96]}}, "cell 3": {"search": "The potential tried 72 windows and relaxed 25 hops among 35 sites, in 23,094 force calls. The path repeats after 11.7 Å. DFT was run at 1 of its 2 tops, and at 0 of rival paths.", "highest_top": {"energy_above_the_free_gas_eV": {"r²SCAN+rVV10": 1.04, "rev-vdW-DF2": 1.14, "PBE0-D3(BJ)": 1.14, "r²SCAN": 1.31}, "r²SCAN+rVV10": {"it_is": "a converged saddle", "zero-point_energy_above_the_free_gas's_eV": 0.06, "gas's_wavenumbers_per_cm": [150, 210, 270, 310, 2480], "gas's_bonds_Å": [1.112], "nearest_contacts_Å": "N···O 2.47, N···O 2.50, N···O 2.65, N···O 2.72, N···O 2.76, N···O 2.80", "gas's_Bader_charge": -0.03, "from_its_centre_to_the_untouched_film's_nearest_atom_Å": 2.04, "film's_largest_move_Å": "O 0.47", "film's_strain_energy_eV": 0.52, "film's_bonds_changed": "none", "gas's_atoms_from_its_centre_Å": "N -0.10 -0.10 0.54; N 0.10 0.10 -0.54", "film's_atoms_within_4_Å_of_that_centre": "O -2.20 -1.18 -0.19; O 2.23 0.09 1.41; O 1.60 2.10 0.34; O -0.19 -2.46 -1.40; Si 0.27 3.00 0.13; B 2.34 1.42 1.28; O -0.50 2.70 -1.26; O 1.92 -1.47 -1.96; Si -1.77 -2.18 -1.37; O -0.71 2.72 1.38; B 1.15 -2.54 -1.59; O -2.80 1.18 1.05; O 1.76 -2.43 1.46; Si -3.34 -0.21 0.41; Si 2.96 -1.34 1.36; O -2.50 1.36 -2.36; Si -1.26 2.35 -2.64; Si -2.26 2.50 1.80; O -2.21 -1.56 -2.79"}}, "barrier_to_diffusion_eV": {"r²SCAN+rVV10": 1.32, "rev-vdW-DF2": 1.43, "PBE0-D3(BJ)": 1.43, "r²SCAN": 1.39}, "the_step_across_that_top_in_r²SCAN+rVV10": {"gas's_move_Å": 10.5, "film's_largest_move_Å": 0.0, "smallest_ring_found_that_the_gas_passes_through": "Si₆B₂O₈", "top_above_the_minima_on_its_two_sides,_at_the_relaxations'_settings_eV": [1.32, 1.32]}}, "cell 4": {"search": "The potential tried 73 windows and relaxed 32 hops among 18 sites, in 26,635 force calls. The path repeats after 20.0 Å. DFT was run at 3 of its 9 tops, and at 1 of rival paths. It found a dip beside the highest, and so searched on beyond that.", "highest_top": {"energy_above_the_free_gas_eV": {"r²SCAN+rVV10": 0.65, "rev-vdW-DF2": 0.87, "PBE0-D3(BJ)": 0.76, "r²SCAN": 0.94}, "r²SCAN+rVV10": {"it_is": "a converged saddle", "zero-point_energy_above_the_free_gas's_eV": 0.05, "gas's_wavenumbers_per_cm": [120, 140, 220, 270, 2490], "gas's_bonds_Å": [1.112], "nearest_contacts_Å": "N···B 2.50, N···O 2.60, N···O 2.64, N···O 2.84, N···O 2.88, N···O 2.90", "gas's_Bader_charge": -0.02, "from_its_centre_to_the_untouched_film's_nearest_atom_Å": 1.98, "film's_largest_move_Å": "O 0.70", "film's_strain_energy_eV": 0.44, "film's_bonds_changed": "none", "gas's_atoms_from_its_centre_Å": "N 0.18 -0.40 0.34; N -0.18 0.40 -0.34", "film's_atoms_within_4_Å_of_that_centre": "O 1.99 1.25 1.20; O -0.94 -2.52 -0.77; B -2.35 0.20 -1.55; O -0.43 1.57 2.40; O -2.86 -0.72 -0.65; O 1.19 -1.91 -2.02; O 2.95 -0.34 -0.74; Si 0.96 2.24 1.92; Si -2.30 -2.12 -0.05; O -2.02 -1.90 1.51; O -1.68 -0.18 -2.68; Si 3.15 0.22 0.78; O -2.62 1.52 -1.38; Si -0.09 -2.86 -2.08; O 0.60 3.41 0.85; Si 2.72 -1.71 -1.56; O 3.14 -1.02 1.83"}}, "barrier_to_diffusion_eV": {"r²SCAN+rVV10": 0.97, "rev-vdW-DF2": 1.18, "PBE0-D3(BJ)": 1.08, "r²SCAN": 1.04}, "the_step_across_that_top_in_r²SCAN+rVV10": {"gas's_move_Å": 4.1, "film's_largest_move_Å": 0.7, "smallest_ring_found_that_the_gas_passes_through": "Si₉BO₁₀", "top_above_the_minima_on_its_two_sides,_at_the_relaxations'_settings_eV": [0.01, 0.99]}}, "cell 5": {"search": "The potential tried 71 windows and relaxed 15 hops among 26 sites, in 19,711 force calls. The path repeats after 11.5 Å. DFT was run at 3 of its 6 tops, and at 1 of rival paths.", "highest_top": {"energy_above_the_free_gas_eV": {"r²SCAN+rVV10": 1.06, "rev-vdW-DF2": 1.25, "PBE0-D3(BJ)": 1.12, "r²SCAN": 1.34}, "r²SCAN+rVV10": {"it_is": "a converged saddle", "zero-point_energy_above_the_free_gas's_eV": 0.05, "gas's_wavenumbers_per_cm": [90, 160, 250, 310, 2490], "gas's_bonds_Å": [1.111], "nearest_contacts_Å": "N···O 2.54, N···O 2.65, N···O 2.67, N···O 2.79, N···O 2.80, N···O 2.83", "gas's_Bader_charge": -0.02, "from_its_centre_to_the_untouched_film's_nearest_atom_Å": 1.86, "film's_largest_move_Å": "O 0.72", "film's_strain_energy_eV": 0.58, "film's_bonds_changed": "none", "gas's_atoms_from_its_centre_Å": "N -0.44 0.11 0.32; N 0.44 -0.11 -0.32", "film's_atoms_within_4_Å_of_that_centre": "O -1.26 -1.93 -0.96; O 1.61 1.63 1.31; O -0.31 2.75 -0.10; Si 1.31 2.59 0.04; O 0.08 -1.37 2.63; O 2.02 1.99 -1.27; O 1.37 -2.74 -0.80; Si -2.44 -1.11 -1.70; O -1.82 0.04 -2.64; O -0.38 0.88 3.09; Si -0.09 -2.94 -1.42; O -3.31 -0.41 -0.53; Si 1.03 1.63 2.81; B -0.50 -0.44 3.43; O 2.18 -2.57 1.68; Si 0.76 -2.80 2.43"}}, "barrier_to_diffusion_eV": {"r²SCAN+rVV10": 1.38, "rev-vdW-DF2": 1.52, "PBE0-D3(BJ)": 1.41, "r²SCAN": 1.42}, "the_step_across_that_top_in_r²SCAN+rVV10": {"gas's_move_Å": 5.7, "film's_largest_move_Å": 0.5, "smallest_ring_found_that_the_gas_passes_through": "Si₆B₂O₈", "larger_ring_found_around_the_gas_at_the_top": "Si₈B₂O₁₀", "top_above_the_minima_on_its_two_sides,_at_the_relaxations'_settings_eV": [0.5, 0.53]}}}, "run_times": ["r²SCAN+rVV10 relaxation and vibrations of the free gas, in VASP (2 atoms): 443 s on 16 vCPUs (Intel Xeon).", "single points in r²SCAN+rVV10, then rev-vdW-DF2, then r²SCAN, then PBE0-D3(BJ), in VASP, 16 runs (2 to 112 atoms): 156 to 1,938 s each on 16 vCPUs (AMD EPYC, Intel Xeon).", "r²SCAN+rVV10 relaxation of the film alone, in VASP, 10 runs (110 atoms): 258 to 868 s each on 16 vCPUs (AMD EPYC, Intel Xeon).", "the search for sites and paths with the learned potential PET-MAD-S 1.6, 5 runs (112 atoms): 2,077 to 4,756 s each on 16 vCPUs (AMD EPYC, Intel Xeon).", "r²SCAN+rVV10 relaxation of the gas at a site, in VASP, 19 runs (112 atoms): 224 to 3,120 s each on 16 vCPUs (AMD EPYC, Intel Xeon).", "r²SCAN+rVV10 search for the saddle at a top, in VASP, 16 runs (112 atoms): 354 to 1,577 s each on 16 vCPUs (AMD EPYC, Intel Xeon).", "r²SCAN+rVV10 relaxations from both sides of the highest top, in VASP, 5 runs (112 atoms): 1,358 to 3,834 s each on 16 vCPUs (AMD EPYC, Intel Xeon).", "single points in r²SCAN+rVV10, in VASP, 10 runs (110 atoms): 241 to 340 s each on 16 vCPUs (AMD EPYC, Intel Xeon).", "r²SCAN+rVV10 vibrations of the gas in the held film, in VASP, 10 runs (112 atoms): 565 to 1,077 s each on 16 vCPUs (AMD EPYC, Intel Xeon)."]}